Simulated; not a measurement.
{"formula": "TbNi4B", "space_group": "P6/mmm", "property": "electric field gradients and quadrupole couplings", "method": {"name": "r²SCAN", "program": "our DFT code", "known_error": "In our tests on 74 crystals, 83 quadrupole couplings of various elements lay typically 10% from the measured ones, and within 25% four times in five, though small ones can be far off."}, "notes": ["The gradients are for atoms at rest. Vzz is the tensor's principal value of largest size. A coupling is the size of eQVzz/h, for the isotope's tabulated quadrupole moment Q (Stone, IAEA, INDC(NDS)-0833, 2021). A site's number counts its element's sites in the structure's order.", "In our tests on five metals of lanthanides with 4f in the core, each relaxed in both codes, our DFT code's and VASP's gradients at atoms other than the lanthanide and Pt differed by up to a quarter, and small ones and their asymmetries by more.", "Any hyperfine field from the 4f moments of Tb is left out.", "The remaining notes are on the crystal's structure and ground state.", "Tb is calculated as trivalent, with its 4f electrons held in the core, so their moment and levels are left out. Its PAW file is pslibrary's, regenerated with an added f projector that was set by agreement with VASP."], "caution": "Some of these results are doubtful; see the notes after them.", "values": {"sites": {"Tb1": {"Vzz_1e21_V_per_m2": null}, "Tb2": {"Vzz_1e21_V_per_m2": null}, "Ni1": {"Vzz_1e21_V_per_m2": -0.79, "asymmetry": 0.0, "isotope": "61Ni", "quadrupole_coupling_size_MHz": 3.1, "highest_NQR_line_MHz": 1.55}, "Ni2": {"Vzz_1e21_V_per_m2": -3.58, "asymmetry": 0.02, "isotope": "61Ni", "quadrupole_coupling_size_MHz": 14.0, "highest_NQR_line_MHz": 7.01}, "B": {"Vzz_1e21_V_per_m2": -0.55, "asymmetry": 0.0, "Vzz_axis": "along c", "isotope": "11B", "quadrupole_coupling_size_MHz": 0.543, "highest_NQR_line_MHz": 0.271}}}, "structure": {"cell": {"a": 4.944, "c": 6.884}, "sites": [["Tb", "1a", 0, 0, 0], ["Tb", "1b", 0, 0, 0.5], ["Ni", "2c", "1/3", "2/3", 0], ["Ni", "6i", 0.5, 0, 0.2918], ["B", "2d", "1/3", "2/3", 0.5]], "relaxed_in": "r²SCAN", "starting_structure": "a calculated one from the Materials Project"}, "ground_state": {"method": "r²SCAN", "program": "our DFT code", "energy_above_hull_meV_per_atom": 0, "magnetic_order_without_4f_moments": "none"}, "notes_on_the_results": {"notes": ["In 10²¹ V/m², Vzz comes out as +13.8 (asymmetry 0.00) at Tb1 and +19.2 (asymmetry 0.00) at Tb2. That isn't given as a value, since the 4f electrons are frozen as a round shell, which leaves out their own gradient.", "By Löwdin's projections, B's p orbital along the axis of Vzz holds 1.01 electrons, and the two across it 0.90 each on average. These counts move charge from anions to cations, so they compare only between sites with like neighbours, and to about 0.03 electron. In our tests an imbalance of under 0.2 electron followed the gradient poorly.", "The gradient at Ni1 and Ni2 is less sure than the known error says. In our repeats of gradients over 0.3 × 10²¹ V/m² that passed our other checks, our DFT code's and VASP's sizes differed by over a quarter at 17 of 48 sites of Ni and 12 of 44 of Ir, against 4% of all others.", "At Ni1 and Ni2, a coarser mesh of k-points may change the gradient by up to a quarter, or by 0.04 × 10²¹ V/m² where it is small."]}, "run_times": {"this_property": ["Our DFT code, r²SCAN single point with electric field gradients (12 atoms, 1,690 k-points): 13 s on 16 vCPUs (AMD EPYC).", "Our DFT code, r²SCAN single point with electric field gradients (12 atoms, 700 k-points): 24 s on 4 vCPUs (AMD EPYC).", "Our DFT code, r²SCAN single point (12 atoms, 700 k-points): 24 s on 4 vCPUs (AMD EPYC).", "Together these used 6.7 vCPU-minutes."]}}